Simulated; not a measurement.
{"formula": "Ca6InO8", "space_group": "Fm-3m", "property": "relaxed structure and formation energy", "method": {"name": "r²SCAN", "program": "dft", "known_error": "On oxides and halides in our tests, it missed measured formation enthalpies by 0.07 eV per atom and volumes by 1% on average. Its competing phases and elements may have used one too. Put on one zero, their energies agreed within 0.13 meV per atom in nine of ten, but about one magnetic run in fifty ended in another state."}, "notes": ["A learned potential took the relaxation's first steps, and DFT finished it. No distortion of lower symmetry was looked for, except any that an order of spins or orbitals brings, so the crystal may be unstable against one.", "The hull is built from a list of measured and predicted phases of these elements, in the same method. Most of those were relaxed by a learned potential and then loosely by DFT, which in a few left the potential's cell as it was.", "The states at the Fermi level are averaged over about 0.1 eV.", "A label such as O1 counts that element's sites, in the structure's order.", "The formation energy is relative to fcc Ca, tetragonal In and O₂ molecules.", "Our list of phases has no other structure of this formula, so none was compared.", "Without a U, r²SCAN can turn an insulating oxide or halide with moments into a metal.", "r²SCAN can give a metal moments that are too large, or that the real one lacks, and can choose the wrong order."], "caution": "Some of these results are doubtful; see the notes after them.", "values": {"formation_energy_eV_per_atom": -2.81, "energy_above_hull_meV_per_atom": 80, "cohesive_energy_eV_per_atom": 5.32, "band_gap_eV": 0.0, "states_at_fermi_level_per_eV_per_atom": 0.31, "unenhanced_sommerfeld_coefficient_mJ_per_K2_per_mol_of_atoms": 0.72, "density_g_per_cm3": 3.7, "volume_Å3_per_atom": 14.47, "magnetic_order": "ferromagnetic", "kind_of_order_is_decided_in_this_method": false, "net_moment_μB_per_formula_unit": 1.0, "dimensions_of_bonding": 3, "is_polar": false, "nearest_neighbours_Å": {"In–O": 2.17, "Ca–O": 2.38}, "neighbours": {"Ca": "6 O (2 at 2.38 and 4 at 2.39 Å) [CaO₆ octahedron, angles 80 to 100°]", "In": "6 O at 2.17 Å [InO₆ octahedron]", "O1": "6 Ca at 2.38 Å", "O2": "1 In at 2.17 Å and 4 Ca at 2.39 Å"}, "shortest_distances_of_other_pairs_Å": {"Ca–Ca": 3.37, "Ca–In": 3.37}, "lowest_mixture_of_other_formulas": [{"formula": "CaO", "space_group": "Fm-3m", "share_of_atoms": 0.667, "formation_energy_eV_per_atom": -3.219, "structure_is_from": "the Materials Project"}, {"formula": "CaIn2O4", "space_group": "Pnma", "share_of_atoms": 0.233, "formation_energy_eV_per_atom": -2.264, "structure_is_by_analogy": true}, {"formula": "CaO2", "space_group": "C2/c", "share_of_atoms": 0.1, "formation_energy_eV_per_atom": -2.161, "structure_is_from": "OQMD"}], "energy_above_that_mixture_meV_per_atom": 80}, "structure": {"cell": {"a": 9.539}, "sites": [["Ca", "24d", 0, 0.25, 0.25], ["In", "4a", 0, 0, 0], ["O", "8c", 0.25, 0.25, 0.25], ["O", "24e", 0.2278, 0, 0]], "relaxed_in": "r²SCAN", "before_relaxation": {"source": "a calculated one from the Alexandria database", "space_group": "Fm-3m", "cell": {"a": 9.631}, "sites": [["Ca", "24d", 0, 0.25, 0.25], ["In", "4a", 0, 0, 0], ["O", "8c", 0.25, 0.25, 0.25], ["O", "24e", 0.2288, 0, 0]]}}, "notes_on_the_results": {"notes": ["The magnetic order is undecided, since the lowest states are too close to rank with confidence.", "Its Fermi level lies about 0.2 eV below a gap of about 3.8 eV, with 1 hole between them for every 15 atoms."]}, "run_times": {"relaxation_and_ground_state": ["The learned potential PET-MAD, first guess at the structure, which DFT may not use (15 atoms): 11 s on 4 vCPUs (Intel Xeon).", "r²SCAN single point, 11 runs (15 atoms): from 7 s (5×5×5 k-mesh, light settings) to 35 s (5×5×5 k-mesh, spin-polarised, light settings) on 4 vCPUs (AMD EPYC), summing to 3.3 min.", "r²SCAN single point, 6 runs (spin-polarised): from 6 s (15 atoms, 8×8×8 k-mesh) to 24 s (30 atoms, 256 k-points) on 16 vCPUs, summing to 73 s.", "r²SCAN relaxation, 2 runs (spin-polarised): 7 s (15 atoms, 6×6×6 k-mesh, 5 steps) and 35 s (30 atoms, 256 k-points, 4 steps) on 16 vCPUs (AMD EPYC).", "r²SCAN single point with band energies, 2 runs (15 atoms, 8×8×8 k-mesh, spin-polarised): 7 s (bands at 2 k-points) and 13 s (bands at 45 k-points) on 16 vCPUs (AMD EPYC).", "Together these used 50 vCPU-minutes."]}}